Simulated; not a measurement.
{"formula": "GdAg2In", "space_group": "Fm-3m", "property": "optical response and colour of a metal", "method": {"name": "r²SCAN", "program": "dft", "known_error": "In our tests on 21 metals, its reflectance near 633 nm missed the measured one by 4 percentage points in the median, but by 19 to 28 in copper, TiN and AuAl₂, and in an earlier test by 38 in VN."}, "notes": ["The spectrum is that of independent particles, without local fields or spin–orbit coupling. The free electrons' damping isn't calculated, but taken as 0.1 eV. The transitions between bands are smeared by 0.1 eV, and their lifetimes, which would smooth peaks and dips, are left out.", "A reflectance is a flat surface's at normal incidence, and the colour is that of its mirror reflection in daylight. They and ε are means over polarisations. The film is free-standing and has that mean ε, and the sunlight is AM1.5G. The sphere is far smaller than the wavelength, and a value for a range is a mean over photon energy. The dip is the lowest clear local minimum from 390 to 750 nm, and its place is only rough.", "The lowest plasmon is taken as the first energy at which ε₁ rises through zero with an ε₂ under 2, or under 5 if that zero is sharp. The strongest peak of energy loss can lie far higher. Over 8 eV ε₁ often grazes zero, so the plasmon can be many eV wide, and another zero could have counted. Its energy hasn't been tested against measurement.", "The remaining notes are on the crystal's structure and ground state.", "r²SCAN can choose the wrong magnetic order in a metal."], "structure": {"cell": {"a": 6.994}, "sites": [["Gd", "4a", 0, 0, 0], ["Ag", "8c", 0.25, 0.25, 0.25], ["In", "4b", 0.5, 0.5, 0.5]], "relaxed_in": "r²SCAN", "starting_structure": "a measured one from the Crystallography Open Database"}, "values": {"unscreened_plasma_energy_of_free_electrons_eV": 4.47, "lowest_plasmon_eV": 11.74, "interband_onset_eV": null, "reflectance_percent": {"450 nm": 43, "550 nm": 46, "633 nm": 52, "650 nm": 57}, "permittivity_at_633_nm": {"ε1": -3.7, "ε2": 11}, "dip_in_reflectance": {"wavelength_nm": 450, "reflectance_percent": 43}, "interband_ε2": {"0.5 eV": 26, "0.75 eV": 27, "1 eV": 27, "1.25 eV": 23, "1.5 eV": 28, "2 eV": 10, "3 eV": 13, "5 eV": 7.3}, "plasmonic_quality_−ε1/ε2_at_633_nm": 0.34, "colour_CIELAB": {"L*": 74, "a*": 0, "b*": 2, "C*": 2}, "sunlight_absorbed_by_an_opaque_piece_percent": 44, "daylight_through_a_10_nm_film_percent": 34, "width_of_hyperbolic_range_eV": null, "absorption_of_a_small_sphere_in_water_um2_per_um3": {"400 to 700 nm": 19, "700 to 1350 nm": 5.6}, "mean_interband_ε2_from_800_to_2500_nm": 25}, "ground_state": {"method": "r²SCAN", "program": "dft", "energy_above_hull_meV_per_atom": 0, "magnetic_order": "antiferromagnetic"}, "notes_on_the_results": {"notes": ["The mean ε₁ first rises through zero at 1.25 eV, but with an ε₂ of 24 that is too damped to count as a plasmon. The lowest zero that is sharp, or has little loss, is the plasmon at 11.74 eV.", "Up to 8 eV, the mean ε₂ of the transitions between bands has a local peak of 14 at 2.4 eV. It is already over 1 at 0.3 eV, the lowest energy that is looked at, so no onset is given. A clear window, in which it stays under 1 just above the plasmon, is looked for only where the plasmon lies under 5 eV.", "At 633 nm, depending on the polarisation, the reflectance runs from 51 to 54%, a contrast of 3 points.", "Between 0.5 and 5 eV, a small sphere of it in water absorbs with its most prominent peak at 2.00 eV, where its cross-section for each volume is 20 μm² per μm³ and ε is −3.0 + 10i for the polarisation that absorbs most. By 5 eV that cross-section has risen further, to 71. The sphere's plasmon needs ε₁ near −3.5 and a small ε₂.", "From 2.92 eV to 3.40 eV, ε₁ is negative for one polarisation and positive for another, and that is the widest of several such stretches. But to count as hyperbolic it has to be larger in size than ε₂ in both, and no such range is 0.05 eV wide. Within that stretch it comes nearest at 3.12 eV, where ε is −1.2 + 12i at 35° from a and 1.3 + 13i at 55° from b.", "r²SCAN puts the filled d bands of Ag too high, so any transitions from them begin too low, in a true metal by some tenths of an eV. These are the figures of the magnetic order that is given, and can change much with that order. The plasma energy and colour can be far off if the moments are false. Its magnetic order, with its orbitals, has less symmetry than the structure, and so adds to any difference between polarisations. Domains, or warmth, would average that part out. r²SCAN misplaces the f levels of Gd, so the transitions from or to them are unreliable.", "The order of its spins splits polarisations that the structure makes alike, so its contrast between polarisations and any hyperbolic range may owe something to that order, and aren't given as values."]}, "run_times": {"this_property": ["r²SCAN single point with independent-particle optics (8 atoms, 1,372 k-points, 73 empty bands, spin-polarised): 20 min on 16 vCPUs (AMD EPYC)."]}}